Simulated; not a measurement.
{"formula": "Rb2SnP2", "space_group": "Ibam", "property": "band gap", "method": {"name": "HSE06, without phonons or spin–orbit coupling, but for the values that name the coupling", "program": "dft", "known_error": "In our tests on 150 semiconductors to which it gave 1 to 4 eV, HSE06 missed the measured gap by 0.3 eV on average, and was up to about 1 eV too narrow in ionic ones."}, "notes": ["HSE06's band edges were sought on its k-mesh, at points where the ground state's bands lie at or near their edges, and where its own levels pointed to a narrower gap. So a place that symmetry doesn't fix is usually taken from those bands, and is only rough.", "The change that spin–orbit coupling makes to the gap is from HSE06 made self-consistent with it.", "Coordinates of k are in the reciprocal axes of the conventional cell."], "values": {"band_gap_eV": 2.08, "gap_type": "indirect", "valence_top_at": "zone-boundary point k = (0, 1, 0)", "conduction_bottom_at": "Γ", "least_direct_gap_eV": 2.37, "least_direct_gap_at": "near k = (0, 1, 0.38)", "band_gap_with_spin_orbit_eV": 2.08, "least_direct_gap_with_spin_orbit_eV": 2.37}, "structure": {"cell": {"a": 7.301, "b": 13.67, "c": 6.703}, "sites": [["Rb", "8j", 0.1543, 0.3526, 0], ["Sn", "4a", 0, 0, 0.25], ["P", "8j", 0.1804, 0.1008, 0]], "relaxed_in": "r²SCAN+rVV10", "starting_structure": "a calculated one, made by putting other elements into a structure from the Materials Project or the Crystallography Open Database and relaxing it with the learned potential PET-OMat"}, "ground_state": {"method": "r²SCAN+rVV10", "program": "dft", "energy_above_hull_meV_per_atom": 11, "band_gap_eV": 1.63, "band_gap_with_spin_orbit_eV": 1.63, "magnetic_order": "none"}, "run_times": {"this_property": ["HSE06 single point with band energies, 2 runs (10 atoms): 12 s (16 k-points, bands at 2 k-points) and 40 s (32 k-points, bands at 5 k-points) on 16 vCPUs (Intel Xeon).", "HSE06+SOC single point with band energies (10 atoms, 16 k-points, bands at 2 k-points): 45 s on 16 vCPUs (AMD EPYC).", "Together these used 26 vCPU-minutes."]}}